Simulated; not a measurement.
{"formula": "TlGaTeO6", "space_group": "P-31c", "property": "Bader charges", "method": {"name": "r²SCAN, with Bader's analysis of the density", "program": "our DFT code", "known_error": "In our tests on over 100 crystals, our DFT code's and VASP's mean charges of an element differed by 0.01 e in the median, and by about 0.3 e at most, in perchlorates, where our DFT code's match a calculation with all the electrons."}, "notes": ["A Bader charge is not an oxidation state: in a salt it's usually smaller, and in an alloy it also counts how the atoms share the space.", "Our own script averages the atoms' charges, and gives any maximum of the density on a bond between two like atoms of a non-metal or metalloid to those atoms.", "The values leave out spin–orbit coupling."], "structure": {"cell": {"a": 5.138, "c": 9.457}, "sites": [["Tl", "2b", 0, 0, 0], ["Ga", "2c", "1/3", "2/3", 0.25], ["Te", "2d", "2/3", "1/3", 0.25], ["O", "12i", 0.0068, 0.3683, 0.6379]], "relaxed_in": "r²SCAN", "starting_structure": "a calculated one from the Alexandria database"}, "values": {"mean_charges_e": {"Tl": 1.78, "Ga": 2.03, "Te": 3.43, "O": -1.21}, "mean_basin_volumes_Å3": {"Tl": 15.6, "Ga": 6.9, "Te": 8.5, "O": 12.9}}, "ground_state": {"method": "r²SCAN", "program": "our DFT code", "energy_above_hull_meV_per_atom": 3, "magnetic_order": "none"}, "notes_on_the_results": {"notes": ["The remaining notes are on the crystal's structure and ground state.", "At its size, the gap in r²SCAN is typically 20 to 40% too narrow, by our tests, and can be under half the real one."]}, "run_times": {"this_property": ["Our DFT code, r²SCAN single point with Bader charges (18 atoms, 256 k-points): 48 s on 4 vCPUs (Intel Xeon)."]}}